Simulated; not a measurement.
{"formula": "BiMgS2Br", "space_group": "C2/m", "property": "orbital make-up of the electronic states", "method": {"name": "r²SCAN, with Löwdin's projections of the states", "program": "our DFT code", "known_error": "In our tests on 61 crystals, our DFT code and VASP agreed within 0.05 eV on a centre and 1 point on a share nine times in ten, but another choice of orbitals often changes a share by 10 to 60% of itself, and typically moves a centre by 0.1 eV, or by 0.3 for an early metal's d and 0.7 for a metal's p."}, "notes": ["Our DFT code projects the states on free atoms' orbitals, made orthogonal by Löwdin's method, and our own script averages over energy, so counts and shares are approximate.", "A shell's centre is the mean energy of the middle 80% of its filled states, over all its element's atoms, and its marks are the means around their 10% and 90% points. Its count includes its share of the bonds, so a formally empty shell has one too.", "Energies are from the valence-band top, and states are counted down to −17 eV. A shell may have gaps between its marks, so its centre is a mean and needn't be a level. Weight in a distant band can pull a mark far out, and the centre too.", "The shares of the highest filled and the lowest empty state are means over any states that are degenerate with them. Those within 0.3 eV can differ, since a flatter band nearby can outweigh that state.", "The rest of the states lies in shells that aren't named, such as most elements' outer s, or in no orbital, as between the atoms. Most metals' empty p shells aren't projected on, so their neighbours' counts and shares take in part of that weight.", "These states are calculated without spin–orbit coupling, which would split Bi 6p and Br 4p.", "The remaining notes are on the crystal's structure and ground state.", "Without spin–orbit coupling, the gap in r²SCAN of a compound of Pb, Bi or Po can be far wider than the real one, as it is in PbTe and Bi₂Te₃.", "With spin–orbit coupling a gap in r²SCAN is usually too narrow, so it needn't be nearer the real one than the gap without."], "values": {"filled_shells": {"Bi 6s": {"electrons_per_atom": 1.9, "centre_eV": -9.65, "lower_mark_eV": -13.2, "upper_mark_eV": -3.6}, "Bi 6p": {"electrons_per_atom": 2.2, "centre_eV": null, "lower_mark_eV": null, "upper_mark_eV": -1.2}, "S 3p": {"electrons_per_atom": 4.9, "centre_eV": -1.89, "lower_mark_eV": -4.1, "upper_mark_eV": -0.4}, "Br 4p": {"electrons_per_atom": 5.7, "centre_eV": -1.88, "lower_mark_eV": -3.5, "upper_mark_eV": -0.8}}, "shares_within_0.3_eV_of_the_valence_band_top_percent": {"S 3p": 77, "Br 4p": 10, "Bi 6s": 7, "Bi 6p": 4, "the rest": 2}, "shares_within_0.3_eV_of_the_conduction_band_bottom_percent": {"Bi 6p": 65, "S 3p": 15, "Br 4p": 2, "Bi 6s": 1, "the rest": 17}, "shares_of_the_highest_filled_state_percent": {"S 3p": 75, "Bi 6p": 11, "Bi 6s": 8, "Br 4p": 5, "the rest": 2}, "shares_of_the_lowest_empty_state_percent": {"Bi 6p": 68, "S 3p": 9, "Br 4p": 2, "Bi 6s": 1, "the rest": 20}}, "structure": {"cell": {"a": 12.755, "b": 3.929, "c": 9.615, "beta": 91.4}, "sites": [["Bi", "4i", 0.2886, 0, 0.1961], ["Mg", "2a", 0, 0, 0], ["Mg", "2c", 0, 0, 0.5], ["S", "4i", 0.0718, 0, 0.755], ["S", "4i", 0.3625, 0, 0.9475], ["Br", "4i", 0.3666, 0, 0.5636]], "relaxed_in": "r²SCAN", "starting_structure": "a calculated one, made by putting other elements into a structure from the Materials Project or the Crystallography Open Database and relaxing it with the learned potential PET-OMat"}, "ground_state": {"method": "r²SCAN", "program": "our DFT code", "energy_above_hull_meV_per_atom": 0, "magnetic_order": "none"}, "notes_on_the_results": {"notes": ["Part of Bi 6p lies far down, among the s bands, which pull its lower mark down to −11.6 eV, and can pull its centre too, which comes out at −3.70 eV, so neither is given as a value."]}, "run_times": {"this_property": ["Our DFT code, r²SCAN single point with density of states (10 atoms, 147 k-points, 1,350-point k-mesh for the density of states): 39 s on 16 vCPUs (Intel Xeon)."]}}